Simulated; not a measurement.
{"step": "CH3C* + O* → CH2C* + OH*", "face": "Co(0001)", "about": "Part of a network of reactions for the thermal atomic layer deposition of Co on itself. The slab was cut from the crystal at rev-vdW-DF2's lattice (a = 2.478, c = 4.003 Å), and is 6.0 Å thick, with its lowest 50% of atoms held. It's a magnet in rev-vdW-DF2, with up to 1.7 μB on an atom, and the learned potentials that proposed its structures take no spin. In rev-vdW-DF2's tests of this slab with Cl, CO and an adatom, a finer k-mesh than the energies' moved an energy of adsorption by up to 0.02 eV (1.2%), a wider cell (where the site was the same) by 0.01 eV (0.7%), and more held layers by 0.02 eV (0.9%), where the percentages are of those energies' mean size. r²SCAN+rVV10 makes the clean slab a stronger magnet than rev-vdW-DF2 does (1.80 μB an atom against 1.67), and can stand apart on it: counted from CH₄ and H₂, it puts a C atom 0.67 eV higher, against at most 0.13 on the pure metals without spin.", "method": "Plane-wave PAW DFT in our DFT code. rev-vdW-DF2 made the structures and vibrations, from starts that learned potentials proposed, and r²SCAN+rVV10, optB88-vdW and RPBE are single points on those structures. optB88-vdW is close kin to rev-vdW-DF2, so their agreement shows little, and RPBE has no dispersion, so it binds large fragments too weakly. A star marks what is adsorbed. Each fragment is alone in its cell on a clean face, where a film that grows is crowded and rough. Energies are electronic, with no zero-point energy unless they say so. The slab is Co64, with its lowest 32 atoms held, in a cell of 0.85 nm² by 22.5 Å, with a dipole correction. Its k-mesh is 2×2 shifted for structures and 3×3 shifted for energies, which are extrapolated from a Gaussian smearing of 0.2 eV. Each energy had a search for lower electronic states. rev-vdW-DF2's also tested for a magnet, and the other methods have spin only where it found one. Wavenumbers are with the slab held still, so by the reduced mass the stretch of a bond to one of its atoms is too low, by up to about half where that atom is much the lighter. Reactants and products are each at their lowest found, and apart, from runs that aren't among those timed here. Atoms count as bonded within 1.22 times the sum of their covalent radii plus 0.1 Å, and hollows of different stacking aren't told apart.", "search": "The learned potential PET-MAD began 18 scans and 40 guesses with the bonds half made, and refined the lowest, which it also tried at 24 other places. Another learned potential climbed from 32 copies of the lowest tops. DFT tried 4 of the lowest paths, and a lower one may exist. Moves between sites and conformers are taken to be faster than the step. One calculator jumped between all these structures, which is the likely cause of any warning on its trajectory's energy.", "known_errors": ["Against 15 barriers of small molecules on Ru, Rh, Ir and NiAl, derived from measurements (three are those of functionals that match molecular beams, one of them RPBE), the mean absolute error was 0.41 eV (46% of the mean size) in rev-vdW-DF2, 0.50 (55%) in r²SCAN+rVV10, 0.35 (39%) in optB88-vdW and 0.16 (18%) in RPBE. On average rev-vdW-DF2 put the 7 from the gas 0.56 eV (77%) too low, the 5 splittings on the surface 0.29 eV (31%) too low and the 3 recombinations 0.28 eV (22%) too high. In rev-vdW-DF2, 29 differences between them of over 0.2 eV (0.87 on average) were 58% off, and 86% had the right sign. So rev-vdW-DF2 missed our pass mark (0.2 eV and 25%, with differences under 50% off and 85% right in sign). RPBE met it. Trends between faces are barely tested. No measured case had a halogen, a precursor or a large ligand, or was on Mo or a silicide.", "A random 162 steps were searched again on PET-MAD alone, about three times as hard and from another seed. In rev-vdW-DF2 its top was over 0.1 eV lower (about 14% of a typical barrier) in 24, and that much higher in 11. Only 10 of the lower ones were converged saddles that lead to the products, and those were at most 0.5 eV lower.", "As a test of the program alone, VASP made r²SCAN+rVV10 single points on the same structures for 1099 steps of smaller fragments without spin. Its barriers differed from our DFT code's by a mean 0.004 eV (0.6% of their mean size), and by at most 0.03."], "outcome": "The top is a saddle that was converged on DFT's forces, with a negative curvature along its mode. DFT relaxations from its two sides gave the structures before and after it. Those could stop at 0.05 eV/Å, so either may be a shelf and no true minimum.", "top_above_the_reactants_eV": {"rev-vdW-DF2": 1.34, "r²SCAN+rVV10": 1.17, "optB88-vdW": 1.39, "RPBE": 1.43, "range": "0.26 eV, 20% of their mean size (0.22 eV without RPBE)"}, "reaction_energy_eV": {"rev-vdW-DF2": 0.47, "r²SCAN+rVV10": 0.16, "optB88-vdW": 0.5, "RPBE": 0.58, "range": "0.42 eV, 98% of their mean size (0.34 eV without RPBE)", "signs": "agree"}, "rates": {"about": "By transition-state theory, at kT/h over the highest in free energy of the top and the two sides, with no tunnelling, diffusion or count of equivalent paths. Where two fragments meet, a constant is per site, and is to be multiplied by both coverages. The adsorbate's atoms vibrate harmonically on a rigid slab, with imaginary modes and those under 50 cm⁻¹ raised to that, which understates the entropy of what is loosely bound.", "°C": [200, 300, 400], "forward": {"rev-vdW-DF2_zero_point_change_to_the_top_eV": -0.17, "rev-vdW-DF2_prefactor_over_the_top_at_300_°C_per_s": "2.3e+12", "log10_rate_constant_per_s": {"rev-vdW-DF2": [-0.1, 2.1, 3.7], "r²SCAN+rVV10": [1.7, 3.6, 4.9], "optB88-vdW": [-0.7, 1.6, 3.3], "RPBE": [-1.1, 1.3, 3.0], "range": [2.8, 2.3, 1.9], "range_without_RPBE": [2.4, 2.0, 1.6]}}, "backward": {"rev-vdW-DF2_zero_point_change_to_the_top_eV": -0.15, "rev-vdW-DF2_prefactor_over_the_top_at_300_°C_per_s": "7.0e+12", "log10_rate_constant_per_s": {"rev-vdW-DF2": [5.1, 6.5, 7.5], "r²SCAN+rVV10": [3.7, 5.3, 6.4], "optB88-vdW": [4.9, 6.3, 7.3], "RPBE": [5.4, 6.7, 7.6], "range": [1.7, 1.4, 1.2], "range_without_RPBE": [1.4, 1.2, 1.1]}}}, "in_rev-vdW-DF2": {"apart": {"CH3C*": "C to 3 Co", "O*": "O to 3 Co", "CH2C*": "C to 3 Co; C to 1 Co", "OH*": "O to 3 Co"}, "along_the_path": {"before": {"eV_against_the_top_on_the_structures_mesh": -1.21, "parting_C2–H3_Å": 1.1, "forming_H3–O6_Å": 2.58, "bonded": "C to 3 Co; O to 3 Co"}, "top": {"eV_against_the_top_on_the_structures_mesh": 0.0, "parting_C2–H3_Å": 1.48, "forming_H3–O6_Å": 1.19, "bonded": "C to 3 Co; O to 3 Co"}, "after": {"eV_against_the_top_on_the_structures_mesh": -0.65, "parting_C2–H3_Å": 3.64, "forming_H3–O6_Å": 0.97, "bonded": "C to 3 Co; C to 1 Co; O to 3 Co"}}, "at_the_top": {"bonds_to_the_slab_Å": {"C1–Co(s)": [1.87, 1.87, 1.99], "O6–Co(s)": [1.91, 1.92, 2.04]}, "own_bonds_Å": {"C1–C2": 1.41, "C2–H4": 1.1, "C2–H5": 1.1, "H3–O6": 1.19}, "bader_charge_e": -1.16, "bader_charges_e": {"C1": -0.5, "C2": -0.17, "H3": 0.44, "H4": 0.05, "H5": 0.05, "O6": -1.03}, "work_function_eV": {"clean": 5.21, "with_it": 4.91}, "d_band_centre_of_the_bonded_atoms_when_clean_eV": -1.39, "moment_of_the_cell_μB": {"clean": 106.89, "with_it": 105.36}, "largest_move_of_a_slab_atom_Å": 0.1, "wavenumbers_cm-1": "1480i 156 182 231 294 359 386 419 461 563 852 931 1132 1213 1293 1388 2968 3043", "structure_Å": "C1 0.00 0.00 1.28; C2 0.16 0.38 2.63; H3 0.91 1.58 2.18; H4 -0.71 0.80 3.15; H5 0.84 -0.21 3.26; O6 1.34 2.31 1.35; Co(s) -1.29 -0.60 0.06; Co(s) 1.24 -0.65 0.04; Co(s) -0.05 1.56 0.06; Co(s) 1.20 3.75 0.08; Co(s) 2.53 1.54 0.06"}}, "run_times": ["a search for a fragment's poses with the learned potential PET-MAD (69 atoms): 198 s on 16 vCPUs (Intel Xeon).", "a search for a step's saddles with the learned potential PET-MAD (70 atoms): 2,368 s on 16 vCPUs (Intel Xeon).", "rev-vdW-DF2 search for a saddle and its ends in our DFT code, with the learned potential PET-MAD choosing the steps, 2 runs (70 atoms): 1,633 to 2,061 s each on 16 vCPUs (Intel Xeon).", "rev-vdW-DF2 relaxation of a slab in our DFT code (64 atoms): 82 s on 16 vCPUs (Intel Xeon).", "rev-vdW-DF2 single point on a slab in our DFT code, with a search for lower electronic states, 3 runs (64 to 70 atoms): 138 to 294 s each on 16 vCPUs (Intel Xeon).", "r²SCAN+rVV10 single point on a slab in our DFT code, with a search for lower electronic states, 2 runs (64 to 70 atoms): 241 to 664 s each on 16 vCPUs (AMD EPYC, Intel Xeon).", "optB88-vdW single point on a slab in our DFT code, with a search for lower electronic states, 2 runs (64 to 70 atoms): 207 to 277 s each on 16 vCPUs (AMD EPYC, Intel Xeon).", "RPBE single point on a slab in our DFT code, with a search for lower electronic states, 2 runs (64 to 70 atoms): 124 to 280 s each on 16 vCPUs (AMD EPYC, Intel Xeon).", "searches for saddles and their ends with a learned potential, and not DFT (70 atoms): 16 s on one shared H100.", "rev-vdW-DF2 force constants of an adsorbate by finite differences in our DFT code (70 atoms): 1,015 s on 16 vCPUs (AMD EPYC)."]}